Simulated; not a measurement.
{"formula": "Na(CH4ON2)Cl·H2O", "space_group": "C2", "property": "infrared spectrum", "method": {"name": "r²SCAN+rVV10, from the harmonic vibrations at Γ and the Born charges, with the response to a field in r²SCAN", "program": "dft", "known_error": "In our tests of r²SCAN on 200 measured infrared and Raman lines of 41 crystals, half of the frequencies were within 1.6% and nine in ten within 7%, soft ones worst, but no intensity was compared with a measurement."}, "notes": ["By symmetry, the optical modes are 37A + 38B, seen in both Raman and infrared spectra.", "Only a few kinds of bond are examined in naming a mode's motion, so it may also stretch others.", "The lines are at their harmonic, transverse frequencies. Stability away from Γ wasn't calculated. Intensities are areas, averaged over directions and for a mole of the formula as it's written. A relative one has the largest as 100. Brackets give the direction of the field that is absorbed. Only the main shares of the kinetic energy are given.", "Harmonic stretches of bonds to H lie several per cent above the real ones.", "The remaining notes are on the crystal's structure and ground state.", "The gap in r²SCAN+rVV10 is typically 20 to 30% too narrow, by our tests."], "values": {"infrared_active_lines": 75, "strongest_line_cm-1": 3529, "its_intensity_km_per_mol": 1230, "total_intensity_km_per_mol": 7914, "highest_polar_longitudinal_frequency_cm-1": 3615, "lines": [{"frequency_cm-1": 64, "symmetry": "A (∥ b)", "relative_intensity": 0, "raman_active": true, "kinetic_energy": "N 86%", "motion": "turns CH₄ON₂ groups"}, {"frequency_cm-1": 64, "symmetry": "B (⊥ b)", "relative_intensity": 0, "raman_active": true, "kinetic_energy": "N 76%"}, {"frequency_cm-1": 72, "symmetry": "A (∥ b)", "relative_intensity": 0, "raman_active": true, "kinetic_energy": "N 54%, Cl 24%"}, {"frequency_cm-1": 76, "symmetry": "B (⊥ b)", "relative_intensity": 0, "raman_active": true, "kinetic_energy": "N 64%, Cl 16%"}, {"frequency_cm-1": 91, "symmetry": "B (⊥ b)", "relative_intensity": 0, "raman_active": true, "kinetic_energy": "O 37%, Cl 27%, Na 24%"}, {"frequency_cm-1": 91, "symmetry": "A (∥ b)", "relative_intensity": 0, "raman_active": true, "kinetic_energy": "Cl 57%, N 17%"}, {"frequency_cm-1": 103, "symmetry": "B (⊥ b)", "relative_intensity": 0, "raman_active": true, "kinetic_energy": "Cl 47%, N 28%"}, {"frequency_cm-1": 106, "symmetry": "A (∥ b)", "relative_intensity": 0, "raman_active": true, "kinetic_energy": "Na 32%, O 27%, Cl 20%"}, {"frequency_cm-1": 115, "symmetry": "A (∥ b)", "relative_intensity": 0, "raman_active": true, "kinetic_energy": "Cl 27%, O 26%, Na 25%"}, {"frequency_cm-1": 130, "symmetry": "B (⊥ b)", "relative_intensity": 0, "raman_active": true, "kinetic_energy": "Na 45%, O 26%"}, {"frequency_cm-1": 135, "symmetry": "A (∥ b)", "relative_intensity": 0, "raman_active": true, "kinetic_energy": "N 35%, Cl 21%, O 21%", "motion": "shifts CH₄ON₂ groups"}, {"frequency_cm-1": 142, "symmetry": "B (⊥ b)", "relative_intensity": 3, "raman_active": true, "kinetic_energy": "O 43%, Cl 21%"}, {"frequency_cm-1": 153, "symmetry": "B (⊥ b)", "relative_intensity": 0, "raman_active": true, "kinetic_energy": "O 41%, Cl 38%"}, {"frequency_cm-1": 167, "symmetry": "A (∥ b)", "relative_intensity": 0, "raman_active": true, "kinetic_energy": "Na 42%, Cl 17%, O 17%"}, {"frequency_cm-1": 167, "symmetry": "B (⊥ b)", "relative_intensity": 0, "raman_active": true, "kinetic_energy": "O 34%, N 23%, Cl 17%"}, {"frequency_cm-1": 171, "symmetry": "A (∥ b)", "relative_intensity": 0, "raman_active": true, "kinetic_energy": "O 39%, N 24%, Na 23%", "motion": "turns CH₄ON₂ groups"}, {"frequency_cm-1": 181, "symmetry": "A (∥ b)", "relative_intensity": 3, "raman_active": true, "kinetic_energy": "Cl 52%"}, {"frequency_cm-1": 184, "symmetry": "B (⊥ b)", "relative_intensity": 0, "raman_active": true, "kinetic_energy": "O 75%", "motion": "shifts H₂O groups"}, {"frequency_cm-1": 191, "symmetry": "A (∥ b)", "relative_intensity": 4, "raman_active": true, "kinetic_energy": "Cl 44%, N 18%, O 16%"}, {"frequency_cm-1": 192, "symmetry": "B (⊥ b)", "relative_intensity": 0, "raman_active": true, "kinetic_energy": "O 75%", "motion": "shifts H₂O groups"}, {"frequency_cm-1": 194, "symmetry": "B (⊥ b)", "relative_intensity": 5, "raman_active": true, "kinetic_energy": "Na 39%, O 31%, N 16%"}, {"frequency_cm-1": 200, "symmetry": "B (⊥ b)", "relative_intensity": 5, "raman_active": true, "kinetic_energy": "O 39%, Na 28%, Cl 25%"}, {"frequency_cm-1": 206, "symmetry": "B (⊥ b)", "relative_intensity": 0, "raman_active": true, "kinetic_energy": "Na 34%, O 24%, Cl 17%"}, {"frequency_cm-1": 233, "symmetry": "A (∥ b)", "relative_intensity": 0, "raman_active": true, "kinetic_energy": "Na 80%"}, {"frequency_cm-1": 266, "symmetry": "B (⊥ b)", "relative_intensity": 3, "raman_active": true, "kinetic_energy": "Na 60%, O 38%"}, {"frequency_cm-1": 303, "symmetry": "A (∥ b)", "relative_intensity": 0, "raman_active": true, "kinetic_energy": "O 80%", "motion": "shifts H₂O groups"}, {"frequency_cm-1": 339, "symmetry": "A (∥ b)", "relative_intensity": 2, "raman_active": true, "kinetic_energy": "H 46%, O 28%, Na 19%"}, {"frequency_cm-1": 351, "symmetry": "A (∥ b)", "relative_intensity": 4, "raman_active": true, "kinetic_energy": "H 48%, O 24%, Na 21%"}, {"frequency_cm-1": 425, "symmetry": "B (⊥ b)", "relative_intensity": 27, "raman_active": true, "kinetic_energy": "H 88%", "motion": "bends CH₄ON₂ groups"}, {"frequency_cm-1": 435, "symmetry": "A (∥ b)", "relative_intensity": 19, "raman_active": true, "kinetic_energy": "H 90%", "motion": "bends CH₄ON₂ groups"}, {"frequency_cm-1": 478, "symmetry": "B (⊥ b)", "relative_intensity": 2, "raman_active": true, "kinetic_energy": "H 93%", "motion": "turns H₂O groups"}, {"frequency_cm-1": 511, "symmetry": "B (⊥ b)", "relative_intensity": 2, "raman_active": true, "kinetic_energy": "H 94%", "motion": "turns H₂O groups"}, {"frequency_cm-1": 533, "symmetry": "B (⊥ b)", "relative_intensity": 3, "raman_active": true, "kinetic_energy": "H 40%, N 38%", "motion": "bends CH₄ON₂ groups"}, {"frequency_cm-1": 536, "symmetry": "A (∥ b)", "relative_intensity": 0, "raman_active": true, "kinetic_energy": "H 77%", "motion": "turns H₂O groups"}, {"frequency_cm-1": 538, "symmetry": "A (∥ b)", "relative_intensity": 0, "raman_active": true, "kinetic_energy": "H 59%, N 25%", "motion": "bends CH₄ON₂ groups"}, {"frequency_cm-1": 565, "symmetry": "B (⊥ b)", "relative_intensity": 2, "raman_active": true, "kinetic_energy": "H 93%", "motion": "bends CH₄ON₂ groups"}, {"frequency_cm-1": 588, "symmetry": "B (⊥ b)", "relative_intensity": 0, "raman_active": true, "kinetic_energy": "H 46%, O 28%, N 22%", "motion": "bends CH₄ON₂ groups"}, {"frequency_cm-1": 589, "symmetry": "A (∥ b)", "relative_intensity": 1, "raman_active": true, "kinetic_energy": "O 39%, N 27%, H 26%", "motion": "bends CH₄ON₂ groups"}, {"frequency_cm-1": 599, "symmetry": "B (⊥ b)", "relative_intensity": 2, "raman_active": true, "kinetic_energy": "H 74%", "motion": "bends CH₄ON₂ groups"}, {"frequency_cm-1": 615, "symmetry": "A (∥ b)", "relative_intensity": 0, "raman_active": true, "kinetic_energy": "H 96%", "motion": "turns H₂O groups"}, {"frequency_cm-1": 635, "symmetry": "A (∥ b)", "relative_intensity": 0, "raman_active": true, "kinetic_energy": "H 94%", "motion": "bends CH₄ON₂ groups"}, {"frequency_cm-1": 645, "symmetry": "B (⊥ b)", "relative_intensity": 14, "raman_active": true, "kinetic_energy": "H 93%", "motion": "turns H₂O groups"}, {"frequency_cm-1": 724, "symmetry": "B (⊥ b)", "relative_intensity": 0, "raman_active": true, "kinetic_energy": "H 88%", "motion": "bends CH₄ON₂ groups"}, {"frequency_cm-1": 728, "symmetry": "A (∥ b)", "relative_intensity": 0, "raman_active": true, "kinetic_energy": "H 82%", "motion": "bends CH₄ON₂ groups"}, {"frequency_cm-1": 780, "symmetry": "A (∥ b)", "relative_intensity": 0, "raman_active": true, "kinetic_energy": "C 65%, H 19%", "motion": "bends CH₄ON₂ groups"}, {"frequency_cm-1": 783, "symmetry": "B (⊥ b)", "relative_intensity": 0, "raman_active": true, "kinetic_energy": "C 68%, H 16%", "motion": "bends CH₄ON₂ groups"}, {"frequency_cm-1": 800, "symmetry": "B (⊥ b)", "relative_intensity": 4, "raman_active": true, "kinetic_energy": "H 91%", "motion": "turns H₂O groups"}, {"frequency_cm-1": 1029, "symmetry": "A (∥ b)", "relative_intensity": 0, "raman_active": true, "kinetic_energy": "N 61%, H 19%, O 18%", "motion": "stretches C–N symmetrically"}, {"frequency_cm-1": 1030, "symmetry": "B (⊥ b)", "relative_intensity": 0, "raman_active": true, "kinetic_energy": "N 63%, H 18%, O 17%", "motion": "stretches C–N symmetrically"}, {"frequency_cm-1": 1069, "symmetry": "A (∥ b)", "relative_intensity": 0, "raman_active": true, "kinetic_energy": "H 70%, N 26%", "motion": "bends CH₄ON₂ groups"}, {"frequency_cm-1": 1071, "symmetry": "B (⊥ b)", "relative_intensity": 0, "raman_active": true, "kinetic_energy": "H 71%, N 26%", "motion": "bends CH₄ON₂ groups"}, {"frequency_cm-1": 1166, "symmetry": "B (⊥ b)", "relative_intensity": 3, "raman_active": true, "kinetic_energy": "H 57%, O 23%, N 19%", "motion": "bends CH₄ON₂ groups"}, {"frequency_cm-1": 1176, "symmetry": "A (∥ b)", "relative_intensity": 0, "raman_active": true, "kinetic_energy": "H 59%, O 22%, N 18%", "motion": "bends CH₄ON₂ groups"}, {"frequency_cm-1": 1484, "symmetry": "A (∥ b)", "relative_intensity": 9, "raman_active": true, "kinetic_energy": "C 53%, H 39%"}, {"frequency_cm-1": 1494, "symmetry": "B (⊥ b)", "relative_intensity": 11, "raman_active": true, "kinetic_energy": "C 56%, H 34%", "motion": "stretches C–N antisymmetrically"}, {"frequency_cm-1": 1588, "symmetry": "A (∥ b)", "relative_intensity": 2, "raman_active": true, "kinetic_energy": "H 63%, C 25%", "motion": "bends CH₄ON₂ groups"}, {"frequency_cm-1": 1601, "symmetry": "B (⊥ b)", "relative_intensity": 52, "raman_active": true, "kinetic_energy": "C 48%, H 35%", "motion": "stretches C–O"}, {"frequency_cm-1": 1616, "symmetry": "B (⊥ b)", "relative_intensity": 27, "raman_active": true, "kinetic_energy": "H 62%, N 20%, C 17%", "motion": "bends CH₄ON₂ groups"}, {"frequency_cm-1": 1637, "symmetry": "A (∥ b)", "relative_intensity": 22, "raman_active": true, "kinetic_energy": "H 62%, N 23%, C 15%", "motion": "bends CH₄ON₂ groups"}, {"frequency_cm-1": 1655, "symmetry": "B (⊥ b)", "relative_intensity": 22, "raman_active": true, "kinetic_energy": "H 66%, C 17%", "motion": "bends CH₄ON₂ groups"}, {"frequency_cm-1": 1656, "symmetry": "A (∥ b)", "relative_intensity": 7, "raman_active": true, "kinetic_energy": "H 93%", "motion": "bends H₂O groups"}, {"frequency_cm-1": 1680, "symmetry": "A (∥ b)", "relative_intensity": 4, "raman_active": true, "kinetic_energy": "H 65%, C 19%"}, {"frequency_cm-1": 1728, "symmetry": "A (∥ b)", "relative_intensity": 9, "raman_active": true, "kinetic_energy": "H 59%, C 25%", "motion": "bends H₂O groups"}, {"frequency_cm-1": 3429, "symmetry": "B (⊥ b)", "relative_intensity": 39, "raman_active": true, "kinetic_energy": "H 96%", "motion": "stretches N–H symmetrically"}, {"frequency_cm-1": 3430, "symmetry": "A (∥ b)", "relative_intensity": 22, "raman_active": true, "kinetic_energy": "H 96%", "motion": "stretches N–H symmetrically"}, {"frequency_cm-1": 3448, "symmetry": "B (⊥ b)", "relative_intensity": 21, "raman_active": true, "kinetic_energy": "H 96%", "motion": "stretches N–H symmetrically"}, {"frequency_cm-1": 3467, "symmetry": "A (∥ b)", "relative_intensity": 8, "raman_active": true, "kinetic_energy": "H 96%", "motion": "stretches N–H symmetrically"}, {"frequency_cm-1": 3494, "symmetry": "B (⊥ b)", "relative_intensity": 36, "raman_active": true, "kinetic_energy": "H 93%", "motion": "stretches O–H antisymmetrically"}, {"frequency_cm-1": 3506, "symmetry": "A (∥ b)", "relative_intensity": 35, "raman_active": true, "kinetic_energy": "H 96%", "motion": "stretches O–H symmetrically"}, {"frequency_cm-1": 3520, "symmetry": "A (∥ b)", "relative_intensity": 26, "raman_active": true, "kinetic_energy": "H 96%", "motion": "stretches O–H symmetrically"}, {"frequency_cm-1": 3529, "symmetry": "B (⊥ b)", "relative_intensity": 100, "raman_active": true, "kinetic_energy": "H 92%", "motion": "stretches O–H antisymmetrically"}, {"frequency_cm-1": 3559, "symmetry": "A (∥ b)", "relative_intensity": 14, "raman_active": true, "kinetic_energy": "H 90%", "motion": "stretches N–H antisymmetrically"}, {"frequency_cm-1": 3566, "symmetry": "B (⊥ b)", "relative_intensity": 31, "raman_active": true, "kinetic_energy": "H 90%", "motion": "stretches N–H antisymmetrically"}, {"frequency_cm-1": 3573, "symmetry": "A (∥ b)", "relative_intensity": 8, "raman_active": true, "kinetic_energy": "H 90%", "motion": "stretches N–H antisymmetrically"}, {"frequency_cm-1": 3604, "symmetry": "B (⊥ b)", "relative_intensity": 25, "raman_active": true, "kinetic_energy": "H 91%", "motion": "stretches N–H antisymmetrically"}]}, "structure": {"cell": {"a": 18.275, "b": 5.074, "c": 6.353, "beta": 109.27}, "sites": [["Na", "4c", 0, 0, 0.2379], ["C", "4c", 0.1622, 0.7943, 0.1704], ["O", "2a", 0, 0.3517, 0], ["O", "2b", 0, 0.6836, 0.5], ["O", "4c", 0.0895, 0.8001, 0.0839], ["N", "4c", 0.1976, 0.6233, 0.3338], ["N", "4c", 0.2073, 0.963, 0.105], ["H", "4c", 0.0433, 0.4763, 0.0413], ["H", "4c", 0.0441, 0.563, 0.5461], ["H", "4c", 0.165, 0.4971, 0.389], ["H", "4c", 0.1823, 0.0683, 0.9642], ["H", "4c", 0.2559, 0.6006, 0.3861], ["H", "4c", 0.2343, 0.4527, 0.8289], ["Cl", "4c", 0.117, 0.2161, 0.6066]], "relaxed_in": "r²SCAN+rVV10", "starting_structure": "a measured one from the Crystallography Open Database"}, "ground_state": {"method": "r²SCAN+rVV10", "program": "dft", "energy_above_hull_meV_per_atom": 20, "magnetic_order": "none"}, "notes_on_the_results": {"notes": ["The Born charges, as means over directions and each element's atoms, are 1.11 for Na, 1.87 for C, −1.22 for O, −1.09 for N, 0.46 for H and −1.14 for Cl. A line's dipole needn't follow from the mean Born charges, since their principal values run from 0.40 to 2.68 for C, from −2.35 to −0.71 for O, from −1.79 to −0.65 for N and from 0.13 to 1.05 for H.", "The remaining notes are on the crystal's structure and ground state.", "Its volume ends 6% smaller than in the measured structure from which it began. The calculation leaves out thermal and zero-point expansion."]}, "run_times": {"this_property": ["r²SCAN+rVV10 finite-difference Γ-point phonons with their ground state (26 atoms, 36 k-points): 4.0 min on 16 vCPUs (AMD EPYC).", "r²SCAN DFPT permittivity and Born charges with their ground state (26 atoms, 36 k-points, further k-points of its own for the field's response): 12 s on 16 vCPUs (AMD EPYC).", "Together these used 67 vCPU-minutes."]}}